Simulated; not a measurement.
{"formula": "Rb5HCl4", "space_group": "Immm", "property": "Bader charges", "method": {"name": "r²SCAN+rVV10, with Bader's analysis of the density", "program": "our DFT code", "known_error": "In our tests on over 100 crystals, our DFT code's and VASP's mean charges of an element differed by 0.01 e in the median, and by about 0.3 e at most, in perchlorates, where our DFT code's match a calculation with all the electrons."}, "notes": ["A Bader charge is not an oxidation state: in a salt it's usually smaller, and in an alloy it also counts how the atoms share the space.", "Our own script averages the atoms' charges, and gives any maximum of the density on a bond between two like atoms of a non-metal or metalloid to those atoms.", "The remaining notes are on the crystal's structure and ground state.", "The gap in r²SCAN+rVV10 is typically 20 to 30% too narrow, by our tests."], "values": {"mean_charges_e": {"Rb": 0.84, "H": -0.78, "Cl": -0.85}, "mean_basin_volumes_Å3": {"Rb": 29.8, "H": 25.6, "Cl": 39.4}}, "structure": {"cell": {"a": 4.548, "b": 6.491, "c": 22.847}, "sites": [["Rb", "2a", 0, 0, 0], ["Rb", "4i", 0, 0, 0.2022], ["Rb", "4i", 0, 0, 0.4088], ["H", "2d", 0.5, 0, 0.5], ["Cl", "4j", 0.5, 0, 0.0999], ["Cl", "4j", 0.5, 0, 0.3048]], "relaxed_in": "r²SCAN+rVV10", "starting_structure": "a calculated one from the Alexandria database"}, "ground_state": {"method": "r²SCAN+rVV10", "program": "our DFT code", "energy_above_hull_meV_per_atom": 13, "magnetic_order": "none"}, "run_times": {"this_property": ["Our DFT code, r²SCAN+rVV10 single point with Bader charges (10 atoms, 120 k-points): 23 s on 4 vCPUs (Intel Xeon)."]}}